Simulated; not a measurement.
{"formula": "Zr2Ir2Au", "space_group": "P4/mbm", "property": "Bader charges", "method": {"name": "r²SCAN, with Bader's analysis of the density", "program": "our DFT code", "known_error": "In our tests on over 100 crystals, our DFT code's and VASP's mean charges of an element differed by 0.01 e in the median, and by about 0.3 e at most, in perchlorates, where our DFT code's match a calculation with all the electrons."}, "notes": ["A Bader charge is not an oxidation state: in a salt it's usually smaller, and in an alloy it also counts how the atoms share the space.", "Our own script averages the atoms' charges, and gives any maximum of the density on a bond between two like atoms of a non-metal or metalloid to those atoms.", "Electrons between the atoms, as in an electride, count as an atom's unless the density has a maximum there.", "The values leave out spin–orbit coupling."], "structure": {"cell": {"a": 7.598, "c": 3.174}, "sites": [["Zr", "4g", 0.1632, 0.6632, 0], ["Ir", "4h", 0.3645, 0.8645, 0.5], ["Au", "2b", 0, 0, 0.5]], "relaxed_in": "r²SCAN", "starting_structure": "a calculated one from the Alexandria database"}, "values": {"mean_charges_e": {"Zr": 1.77, "Ir": -1.47, "Au": -0.6}, "mean_basin_volumes_Å3": {"Zr": 12.6, "Ir": 21.9, "Au": 22.6}}, "ground_state": {"method": "r²SCAN", "program": "our DFT code", "energy_above_hull_meV_per_atom": 62, "magnetic_order": "none"}, "run_times": {"this_property": ["Our DFT code, r²SCAN single point with Bader charges (10 atoms, 500 k-points): 28 s on 4 vCPUs (AMD EPYC)."]}}